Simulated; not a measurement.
{"formula": "Ti2Ni2Sn", "space_group": "P4_2/mnm", "property": "shifts of the vibrations at Γ with pressure", "method": {"name": "harmonic modes at Γ, from force constants by perturbation theory in r²SCAN, in cells with 2% less and more volume, with the shape and atoms relaxed", "program": "The DFT code, with our own scripts for the modes and their slopes", "known_error": "In our only test on a metal, Sb, the slope was nearly twice the measured one, while in 14 insulators without moments, half of 62 measured slopes, all under 10 cm⁻¹ per GPa, were met within 0.4."}, "notes": ["A Grüneisen parameter is −d ln ν/d ln V, and a slope is that times the frequency over the bulk modulus, both at zero pressure and 0 K.", "In our tests, two codes' Grüneisen parameters differed by up to 0.15 for lines above 170 cm⁻¹, and mostly by up to 0.4 for those from 90 to 150, and none under 90 was compared. For a line near 90 cm⁻¹ that pressure softens fast, they were −5.9 and −4.4.", "In our tests on 20 non-magnetic metals in r²SCAN, 1.5 times the k-points along each axis changed the highest line's Grüneisen parameter by 3% or less in 18, and by 10 and 14% in the other two.", "The k-points can move a metal's low modes far: in our tests a denser mesh raised one by half in one metal, and made a large imaginary one real in another.", "The values leave out spin–orbit coupling."], "caution": "Some of these results are doubtful; see the notes after them.", "values": {"highest_mode_slope_cm-1_per_GPa": 2.8, "highest_mode_gruneisen_parameter": 1.58, "least_gruneisen_parameter_of_modes_from_50_cm-1": 1.05, "modes": [{"frequency_cm-1": 101, "symmetry": "A1u", "allowed_in": "neither Raman nor infrared", "gruneisen_parameter": 1.5, "slope_cm-1_per_GPa": 1.0, "kinetic_energy_and_motion": "Sn 100%"}, {"frequency_cm-1": 111, "symmetry": "A2u", "allowed_in": "infrared", "gruneisen_parameter": 1.6, "slope_cm-1_per_GPa": 1.1, "kinetic_energy_and_motion": "Sn 56%, Ni 42%"}, {"frequency_cm-1": 114, "symmetry": "B1g", "allowed_in": "Raman", "gruneisen_parameter": 1.4, "slope_cm-1_per_GPa": 1.0, "kinetic_energy_and_motion": "Sn 76%, Ti 23%"}, {"frequency_cm-1": 117, "symmetry": "Eu", "allowed_in": "infrared", "gruneisen_parameter": 1.9, "slope_cm-1_per_GPa": 1.4, "kinetic_energy_and_motion": "Sn 65%, Ni 21%"}, {"frequency_cm-1": 120, "symmetry": "Eg", "allowed_in": "Raman", "gruneisen_parameter": 1.9, "slope_cm-1_per_GPa": 1.4, "kinetic_energy_and_motion": "Ni 77%"}, {"frequency_cm-1": 125, "symmetry": "Eg", "allowed_in": "Raman", "gruneisen_parameter": 1.9, "slope_cm-1_per_GPa": 1.5, "kinetic_energy_and_motion": "Sn 70%, Ni 20%"}, {"frequency_cm-1": 130, "symmetry": "B1u", "allowed_in": "neither Raman nor infrared", "gruneisen_parameter": 2.0, "slope_cm-1_per_GPa": 1.7, "kinetic_energy_and_motion": "Ni 88%"}, {"frequency_cm-1": 136, "symmetry": "Eg", "allowed_in": "Raman", "gruneisen_parameter": 1.7, "slope_cm-1_per_GPa": 1.4, "kinetic_energy_and_motion": "Sn 74%, Ni 23%"}, {"frequency_cm-1": 143, "symmetry": "B2g", "allowed_in": "Raman", "gruneisen_parameter": 1.9, "slope_cm-1_per_GPa": 1.7, "kinetic_energy_and_motion": "Sn 95%"}, {"frequency_cm-1": 146, "symmetry": "Eu", "allowed_in": "infrared", "gruneisen_parameter": 1.9, "slope_cm-1_per_GPa": 1.8, "kinetic_energy_and_motion": "Ti 54%, Ni 27%, Sn 19%"}, {"frequency_cm-1": 149, "symmetry": "Eu", "allowed_in": "infrared", "gruneisen_parameter": 1.9, "slope_cm-1_per_GPa": 1.8, "kinetic_energy_and_motion": "Ti 58%, Ni 34%"}, {"frequency_cm-1": 154, "symmetry": "B1g", "allowed_in": "Raman", "gruneisen_parameter": 1.9, "slope_cm-1_per_GPa": 1.8, "kinetic_energy_and_motion": "Ni 73%, Ti 27%"}, {"frequency_cm-1": 157, "symmetry": "A1g", "allowed_in": "Raman", "gruneisen_parameter": 1.1, "slope_cm-1_per_GPa": 1.1, "kinetic_energy_and_motion": "Ni 61%, Ti 39%"}, {"frequency_cm-1": 164, "symmetry": "Eg", "allowed_in": "Raman", "gruneisen_parameter": 2.5, "slope_cm-1_per_GPa": 2.6, "kinetic_energy_and_motion": "Ti 79%, Ni 19%"}, {"frequency_cm-1": 170, "symmetry": "A2g", "allowed_in": "neither Raman nor infrared", "gruneisen_parameter": 1.59, "slope_cm-1_per_GPa": 1.7, "kinetic_energy_and_motion": "Ti 50%, Ni 50%"}, {"frequency_cm-1": 170, "symmetry": "Eg", "allowed_in": "Raman", "gruneisen_parameter": 1.56, "slope_cm-1_per_GPa": 1.7, "kinetic_energy_and_motion": "Ni 79%"}, {"frequency_cm-1": 174, "symmetry": "Eu", "allowed_in": "infrared", "gruneisen_parameter": 1.67, "slope_cm-1_per_GPa": 1.9, "kinetic_energy_and_motion": "Ti 53%, Ni 23%, Sn 23%"}, {"frequency_cm-1": 178, "symmetry": "A1u", "allowed_in": "neither Raman nor infrared", "gruneisen_parameter": 1.81, "slope_cm-1_per_GPa": 2.0, "kinetic_energy_and_motion": "Ni 100%"}, {"frequency_cm-1": 178, "symmetry": "A1g", "allowed_in": "Raman", "gruneisen_parameter": 1.05, "slope_cm-1_per_GPa": 1.2, "kinetic_energy_and_motion": "Ti 70%, Ni 30%"}, {"frequency_cm-1": 186, "symmetry": "B1u", "allowed_in": "neither Raman nor infrared", "gruneisen_parameter": 2.11, "slope_cm-1_per_GPa": 2.5, "kinetic_energy_and_motion": "Ti 88%"}, {"frequency_cm-1": 193, "symmetry": "B2u", "allowed_in": "neither Raman nor infrared", "gruneisen_parameter": 1.75, "slope_cm-1_per_GPa": 2.1, "kinetic_energy_and_motion": "Ni 100%"}, {"frequency_cm-1": 193, "symmetry": "A2g", "allowed_in": "neither Raman nor infrared", "gruneisen_parameter": 2.06, "slope_cm-1_per_GPa": 2.5, "kinetic_energy_and_motion": "Ti 62%, Ni 38%"}, {"frequency_cm-1": 194, "symmetry": "A2u", "allowed_in": "infrared", "gruneisen_parameter": 2.77, "slope_cm-1_per_GPa": 3.4, "kinetic_energy_and_motion": "Ti 70%, Ni 23%"}, {"frequency_cm-1": 195, "symmetry": "B1g", "allowed_in": "Raman", "gruneisen_parameter": 2.05, "slope_cm-1_per_GPa": 2.5, "kinetic_energy_and_motion": "Ti 74%"}, {"frequency_cm-1": 203, "symmetry": "Eg", "allowed_in": "Raman", "gruneisen_parameter": 1.8, "slope_cm-1_per_GPa": 2.3, "kinetic_energy_and_motion": "Ni 68%, Sn 19%"}, {"frequency_cm-1": 204, "symmetry": "B2g", "allowed_in": "Raman", "gruneisen_parameter": 1.94, "slope_cm-1_per_GPa": 2.5, "kinetic_energy_and_motion": "Ni 77%, Ti 19%"}, {"frequency_cm-1": 207, "symmetry": "Eu", "allowed_in": "infrared", "gruneisen_parameter": 2.22, "slope_cm-1_per_GPa": 2.9, "kinetic_energy_and_motion": "Ni 55%, Sn 25%, Ti 20%"}, {"frequency_cm-1": 215, "symmetry": "Eu", "allowed_in": "infrared", "gruneisen_parameter": 2.32, "slope_cm-1_per_GPa": 3.2, "kinetic_energy_and_motion": "Ti 51%, Ni 45%"}, {"frequency_cm-1": 225, "symmetry": "A2u", "allowed_in": "infrared", "gruneisen_parameter": 1.41, "slope_cm-1_per_GPa": 2.0, "kinetic_energy_and_motion": "Ti 73%, Ni 26%"}, {"frequency_cm-1": 226, "symmetry": "B2g", "allowed_in": "Raman", "gruneisen_parameter": 1.64, "slope_cm-1_per_GPa": 2.4, "kinetic_energy_and_motion": "Ti 66%, Ni 34%"}, {"frequency_cm-1": 235, "symmetry": "Eu", "allowed_in": "infrared", "gruneisen_parameter": 1.9, "slope_cm-1_per_GPa": 2.8, "kinetic_energy_and_motion": "Ti 57%, Ni 41%"}, {"frequency_cm-1": 240, "symmetry": "A2g", "allowed_in": "neither Raman nor infrared", "gruneisen_parameter": 1.88, "slope_cm-1_per_GPa": 2.9, "kinetic_energy_and_motion": "Ti 87%"}, {"frequency_cm-1": 247, "symmetry": "B1g", "allowed_in": "Raman", "gruneisen_parameter": 1.92, "slope_cm-1_per_GPa": 3.0, "kinetic_energy_and_motion": "Ti 76%"}, {"frequency_cm-1": 251, "symmetry": "Eu", "allowed_in": "infrared", "gruneisen_parameter": 1.87, "slope_cm-1_per_GPa": 3.0, "kinetic_energy_and_motion": "Ti 65%, Ni 18%, Sn 16%"}, {"frequency_cm-1": 252, "symmetry": "A1g", "allowed_in": "Raman", "gruneisen_parameter": 2.24, "slope_cm-1_per_GPa": 3.6, "kinetic_energy_and_motion": "Ti 59%, Ni 41%"}, {"frequency_cm-1": 259, "symmetry": "Eg", "allowed_in": "Raman", "gruneisen_parameter": 2.24, "slope_cm-1_per_GPa": 3.7, "kinetic_energy_and_motion": "Ti 70%, Sn 15%"}, {"frequency_cm-1": 261, "symmetry": "B1u", "allowed_in": "neither Raman nor infrared", "gruneisen_parameter": 1.7, "slope_cm-1_per_GPa": 2.8, "kinetic_energy_and_motion": "Ni 86%"}, {"frequency_cm-1": 264, "symmetry": "B2g", "allowed_in": "Raman", "gruneisen_parameter": 1.44, "slope_cm-1_per_GPa": 2.4, "kinetic_energy_and_motion": "Ti 73%, Ni 27%"}, {"frequency_cm-1": 265, "symmetry": "A2u", "allowed_in": "infrared", "gruneisen_parameter": 2.03, "slope_cm-1_per_GPa": 3.4, "kinetic_energy_and_motion": "Ni 74%, Ti 26%"}, {"frequency_cm-1": 266, "symmetry": "B1u", "allowed_in": "neither Raman nor infrared", "gruneisen_parameter": 1.69, "slope_cm-1_per_GPa": 2.9, "kinetic_energy_and_motion": "Ti 85%"}, {"frequency_cm-1": 271, "symmetry": "A1g", "allowed_in": "Raman", "gruneisen_parameter": 1.95, "slope_cm-1_per_GPa": 3.4, "kinetic_energy_and_motion": "Ni 68%, Ti 32%"}, {"frequency_cm-1": 281, "symmetry": "B2g", "allowed_in": "Raman", "gruneisen_parameter": 1.58, "slope_cm-1_per_GPa": 2.8, "kinetic_energy_and_motion": "Ni 59%, Ti 41%"}], "bulk_modulus_GPa": 157, "percent_change_of_axes_for_1_percent_of_volume": {"a": 0.32, "c": 0.36}}, "structure": {"cell": {"a": 6.767, "c": 6.413}, "sites": [["Ti", "4f", 0.1453, 0.1453, 0], ["Ti", "4g", 0.3168, 0.6832, 0], ["Ni", "8j", 0.3722, 0.3722, 0.2056], ["Sn", "4d", 0, 0.5, 0.25]], "relaxed_in": "r²SCAN", "starting_structure": "a calculated one from the Materials Cloud three-dimensional crystals database, as copied in the data set Massive Atomic Diversity"}, "ground_state": {"method": "r²SCAN", "program": "dft", "energy_above_hull_meV_per_atom": 13, "magnetic_order": "none"}, "notes_on_the_results": {"notes": ["If it's really a metal, free electrons largely hide the infrared lines.", "A separate calculation of its harmonic spectrum, by frozen waves, found no imaginary mode at its own wavevectors.", "The remaining notes are on the crystal's structure and ground state.", "Learned potentials relaxed some other structures of this formula and put them higher, and DFT didn't calculate them, so one may still be lower."]}, "run_times": {"this_property": ["r²SCAN relaxation in a fixed cell, 5 runs (20 atoms, 288 k-points): from 19 s (3 steps) to 34 s (4 steps) on 16 vCPUs (AMD EPYC), summing to 2.4 min.", "r²SCAN DFPT Γ-point phonons with their ground state, 3 runs (20 atoms, 288 k-points): 44 to 68 min each on 16 vCPUs (AMD EPYC), summing to 2.7 h.", "Together these used 44 vCPU-hours."]}}